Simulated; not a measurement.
{"formula": "ThB12H12", "space_group": "Cc", "property": "band gap and magnetic moments under pressure", "method": {"name": "r²SCAN, from cells of slightly less and more volume with the shape and atoms relaxed, at 0 K", "program": "dft", "known_error": "In our tests of r²SCAN on nine mostly stiff crystals without moments, the gap's dE/d ln V was on average 1.0 eV from the measured one and its dE/dP 7 meV per GPa, though a soft crystal's error per GPa can be many times that, and those tests say nothing of a magnet's slopes."}, "notes": ["The slopes leave out spin–orbit coupling, which can change them.", "The remaining notes are on the crystal's structure and ground state.", "r²SCAN can choose the wrong magnetic order, or give one to a crystal that really has none."], "caution": "Some of these results are doubtful; see the notes after them.", "structure": {"cell": {"a": 7.588, "b": 11.779, "c": 11.042, "beta": 92.76}, "sites": [["Th", "4a", 0, 0.1583, 0], ["B", "4a", 0.0025, 0.2559, 0.2467], ["B", "4a", 0.0907, 0.0885, 0.4881], ["B", "4a", 0.1039, 0.0354, 0.3399], ["B", "4a", 0.1455, 0.234, 0.4891], ["B", "4a", 0.1702, 0.1491, 0.248], ["B", "4a", 0.1971, 0.2717, 0.34], ["B", "4a", 0.2625, 0.1379, 0.3977], ["B", "4a", 0.3314, 0.2917, 0.8399], ["B", "4a", 0.3953, 0.4283, 0.8956], ["B", "4a", 0.4211, 0.3062, 0.9887], ["B", "4a", 0.444, 0.3885, 0.7464], ["B", "4a", 0.488, 0.1903, 0.8963], ["H", "4a", 0.1223, 0.0304, 0.5761], ["H", "4a", 0.145, 0.061, 0.8184], ["H", "4a", 0.1784, 0.2688, 0.8158], ["H", "4a", 0.2125, 0.2751, 0.5793], ["H", "4a", 0.2572, 0.134, 0.1605], ["H", "4a", 0.2873, 0.4988, 0.9198], ["H", "4a", 0.3058, 0.3416, 0.3131], ["H", "4a", 0.3364, 0.295, 0.0757], ["H", "4a", 0.3646, 0.4361, 0.6602], ["H", "4a", 0.4157, 0.1163, 0.4215], ["H", "4a", 0.4534, 0.0943, 0.9168], ["H", "4a", 0.485, 0.1841, 0.6573]], "relaxed_in": "r²SCAN", "starting_structure": "a guess, made by putting other elements into another crystal's structure, and relaxing or resizing it with learned potentials"}, "values": {"gap_slope_with_pressure_meV_per_GPa": -52.6, "gap_slope_with_log_volume_eV": 0.67, "least_direct_gap_slope_with_log_volume_eV": null, "log_moment_slope_with_log_volume": 0.41, "hydrostatic_bulk_modulus_GPa": 12.8}, "ground_state": {"method": "r²SCAN", "program": "dft", "energy_above_hull_meV_per_atom": 16, "band_gap_eV": 0.36, "band_gap_with_spin_orbit_eV": 0.32, "magnetic_order": "antiferromagnetic"}, "notes_on_the_results": {"notes": ["With 1% less and more volume (steps of 0.01 in ln V), and the shape and atoms relaxed, in the same magnetic order, the pressure changes by +0.14 and −0.12 GPa, which is a bulk modulus of 12.8 GPa. Each 1% of volume changes a by 0.55%, b by 0.22% and c by 0.25%, and the angles too.", "The r²SCAN gap changes by −8 meV when squeezed and by +6 meV when stretched, so dE/d ln V is 0.67 eV and dE/dP is −52.6 meV per GPa.", "The least direct gap changes by −11 meV when squeezed and by +3 meV when stretched. Those make no single slope. The squeezed side alone gives a dE/d ln V of 1.10 eV and the stretched side 0.28, and neither counts as a result.", "The integral of the spin density's size, which is 0.08 μB per atom, changes by −0.44% when squeezed and by +0.38% when stretched, so d ln m/d ln V is 0.41.", "A slope of under 1 eV in the volume is within the method's error, so even its sign is unsure.", "The remaining notes are on the crystal's structure and ground state.", "The crystal's relaxation began in space group P31c with 50 atoms in the primitive cell, and didn't keep that symmetry.", "Against the structure on which the magnetic orders were first compared, the lowest one's relaxation strains the crystal by up to 6.1% and shifts atoms by up to 0.34 Å.", "In r²SCAN, a gap as narrow as this crystal's is often half the real one, or less."]}, "run_times": {"this_property": ["r²SCAN relaxation in a fixed cell, 9 runs (100 atoms, 40 k-points, spin-polarised): from 2.3 min (3 steps) to 15 min (8 steps) on 16 vCPUs, summing to 76 min.", "r²SCAN single point, 3 runs (50 atoms, 96 k-points, spin-polarised): 37 to 44 s each on 16 vCPUs (AMD EPYC), summing to 2.0 min.", "r²SCAN single point with band energies, 3 runs (50 atoms, 96 k-points, bands at 81 k-points, spin-polarised): 55 to 63 s each on 16 vCPUs (AMD EPYC), summing to 3.0 min.", "Together these used 22 vCPU-hours."]}}